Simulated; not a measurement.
{"material": "amorphous SiO₂/largely crystalline HfO₂ with an oxide layer of 75% Ag and 25% Sr", "family": "dipole layers between amorphous silica and largely crystalline hafnia", "design": {"dopant": "Ag", "codopant": "Sr", "share": 25}, "added_cations_1e14_per_cm2": {"Ag": 5.44, "Sr": 1.81}, "method": "Learned potentials made this structure. NEP89 quenched the two films, and PET-MAD relaxed them, and then, with every mass set to 25 u, melted the middle of the stack at 5000 K, held it at 3200 K for 4.5 ps, cooled it to 1400 K in 9 ps and then to 100 K, and relaxed it. r²SCAN at 500 eV (PAW, Γ point, dipole correction) then relaxed it for up to 12 steps, towards 0.12 eV/Å. Atoms tagged 0 stayed where the potentials put them, and those tagged 2 moved as one body. The undoped stacks' and crystalline oxides' values were calculated beforehand in the DFT code, with the same PAW files. A threshold shift is the vacuum step of a blank, which is the same stack with a layer of HfO₂, less this stack's.", "check_against_measurements": "This method missed its check: for six elements, differences between mean shifts were 0.32 V off, where 0.25 was allowed and predicting no change gives 0.44. That supports a large change's direction, and not its size. The other quantities are unchecked. No measured shift was compared for Ag. Measured with Sr alone, in other stacks: the most negative of five caps of unknown dose (Kirsch et al., Applied Physics Letters, 2008), whose shifts were 0.25 to 0.6 V in size (Sivasubramani et al., VLSI Symposium 2007).", "limits": "There is no silicon channel, gate metal or fixed charge, and the layer was put at the interface by hand. The potentials have no explicit long-range electrostatics. PET-MAD's energies favour large dipoles more than r²SCAN's do, so it probably exaggerates differences between layers. The slab's free faces can set its gap. The melt's height is fixed by an assumed volume for each oxide, which the added thickness mostly repeats.", "note": "This is one small glass. Its step scatters from glass to glass by 0.6 to 1.2 V, depending on the layer, so only the mean of many is a prediction. A state's shares are as the DFT code divides it among the atoms, and another division would give other shares.", "zero_of_the_shifts": "The blank only adds HfO₂ to HfO₂, which should shift nothing, yet its vacuum step lies 0.26 ± 0.05 V from that of the stack with no layer, for an unknown cause. So the zero of these shifts is unsure by about that much, and those from the blank were mostly more negative than the measured ones.", "threshold_shift_of_all_cells_V": {"mean": -1.051, "standard_error": 0.075, "cells": 123, "mean_from_the_stack_with_no_layer": -0.787}, "r2SCAN": {"vacuum_step_hafnia_less_silica_eV": -0.108, "slab_gap_eV": 2.516, "highest_filled_state_shares": {"O": 0.54, "Si": 0.0, "Hf": 0.02, "Ag": 0.44, "Sr": 0.01}, "lowest_empty_state_shares": {"O": 0.47, "Si": 0.04, "Hf": 0.08, "Ag": 0.39, "Sr": 0.02}, "threshold_shift_V": -0.994, "largest_force_left_eV_per_angstrom": 0.089, "dopants": {"Ag": {"effective_coordination_number": 2.71, "oxygen_bond_angstrom": 2.257, "share_of_its_oxygens_on_Si": 0.33, "share_of_its_oxygens_on_Hf": 0.87}, "Sr": {"effective_coordination_number": 4.93, "oxygen_bond_angstrom": 2.56, "share_of_its_oxygens_on_Si": 0.27, "share_of_its_oxygens_on_Hf": 0.91}}, "Si_O_Si_bridges": 44, "oxygens_on_one_Si": 8, "O_O_bonds": 0}, "structure_from_the_learned_potentials": {"cell_angstrom": [10.5, 10.5, 29.0], "elements": "O Si O Si O O Si Si O Si O Si O O O O Si O O O O Si Si O O O Si O O O O O Si O O O O Si O O O O Si O O Si Si Si O O O Si O O Si O O O O O O Si Si O O O O O Si Si Si Si O O O O O Hf O Hf O Hf O O O O Hf O O O Hf O O O Hf Hf O O O O O Hf O O O Hf O O O O O Hf Hf Hf Hf Hf Hf O O Hf O O O O Hf Hf O Hf O O Hf O Hf O O O O Hf Hf Hf O O O O Ag Sr O Ag Ag Ag Sr O O O O Ag Ag", "tags": "1100011110000011101010000110011010101000100101000000110010011111111111001212111211112212122112111112212212221221121221222122121222221111221212111111111111111", "positions_angstrom": [[2.193, 0.049, 13.186], [6.894, 1.783, 12.924], [5.775, 4.204, 5.704], [0.482, 7.724, 6.347], [7.397, 4.171, 7.714], [2.677, 3.513, 10.038], [5.904, 0.766, 10.338], [3.865, 7.031, 11.633], [6.914, 3.386, 12.597], [7.151, 4.893, 6.267], [1.87, 5.605, 8.583], [2.647, 4.184, 8.593], [4.549, 8.046, 6.605], [10.038, 4.964, 7.579], [6.578, 2.128, 9.689], [6.874, 5.187, 10.614], [6.366, 6.578, 9.979], [0.224, 9.252, 5.803], [7.62, 7.627, 9.854], [6.677, 8.81, 7.718], [5.748, 1.097, 11.921], [1.114, 0.074, 6.256], [10.056, 5.0, 5.948], [2.691, 8.866, 8.508], [0.391, 0.531, 7.624], [0.091, 7.066, 12.541], [2.53, 4.091, 11.526], [0.072, 7.45, 7.923], [1.223, 1.496, 5.474], [10.268, 5.972, 10.112], [10.013, 9.73, 11.854], [8.544, 4.627, 5.443], [3.144, 9.619, 9.937], [0.797, 4.043, 5.467], [2.836, 2.632, 12.32], [3.434, 2.932, 5.759], [7.018, 10.097, 10.181], [5.918, 7.465, 7.236], [4.088, 4.281, 7.858], [10.306, 6.548, 5.465], [5.343, 7.269, 11.037], [8.363, 1.619, 7.809], [0.286, 5.98, 8.603], [0.448, 1.675, 12.069], [2.669, 10.062, 6.309], [7.418, 4.865, 12.147], [9.507, 0.617, 8.431], [7.537, 9.067, 9.064], [5.611, 6.534, 8.529], [2.092, 7.518, 6.295], [8.942, 9.605, 8.536], [4.738, 3.371, 6.661], [8.335, 1.167, 12.417], [9.634, 1.135, 9.968], [7.131, 2.637, 8.199], [1.788, 3.089, 7.721], [9.042, 4.908, 12.13], [5.706, 2.26, 7.432], [6.842, 6.506, 6.299], [6.922, 5.989, 13.174], [4.571, 10.447, 9.787], [9.676, 0.783, 11.553], [3.093, 6.923, 14.651], [3.8, 7.236, 13.207], [1.09, 4.626, 11.972], [3.026, 8.312, 10.983], [3.473, 5.44, 11.464], [2.235, 0.322, 10.611], [1.987, 1.175, 12.022], [10.387, 5.687, 11.711], [1.808, 2.898, 6.083], [3.081, 8.616, 6.943], [3.809, 5.008, 17.778], [2.091, 9.092, 23.553], [9.648, 5.609, 19.599], [5.591, 9.09, 23.549], [5.701, 10.324, 19.924], [0.734, 7.005, 19.418], [7.788, 3.638, 18.637], [3.842, 2.693, 23.115], [5.653, 3.312, 16.253], [3.787, 6.387, 19.301], [6.475, 1.451, 14.439], [2.593, 8.121, 19.511], [3.844, 4.162, 21.724], [7.343, 4.161, 21.733], [5.884, 4.326, 18.063], [2.1, 6.649, 23.497], [2.018, 8.127, 14.744], [0.341, 4.165, 21.736], [7.34, 2.688, 23.119], [9.925, 9.192, 14.535], [5.465, 9.798, 15.949], [9.09, 6.648, 23.504], [1.952, 4.726, 16.75], [2.224, 1.693, 17.638], [4.347, 7.053, 15.645], [7.598, 7.849, 15.609], [2.111, 5.53, 19.982], [2.095, 3.841, 23.545], [7.345, 1.436, 21.533], [5.841, 7.842, 16.538], [3.849, 6.69, 21.539], [0.333, 1.439, 21.538], [8.696, 10.396, 19.959], [5.594, 5.279, 22.021], [0.339, 9.411, 21.739], [7.344, 6.689, 21.542], [7.463, 0.68, 17.466], [3.84, 9.41, 21.732], [9.089, 3.84, 23.553], [9.82, 3.937, 18.501], [0.778, 8.876, 13.26], [3.842, 7.941, 23.125], [3.916, 9.741, 19.268], [0.341, 7.944, 23.132], [9.091, 5.28, 22.029], [2.077, 0.268, 19.746], [5.592, 1.396, 23.485], [7.341, 7.941, 23.129], [3.84, 1.435, 21.533], [9.582, 1.964, 19.013], [7.343, 9.408, 21.734], [5.592, 6.646, 23.498], [0.081, 0.126, 19.218], [0.34, 2.692, 23.123], [5.443, 5.35, 19.865], [5.592, 0.024, 22.016], [0.343, 6.691, 21.547], [9.089, 9.092, 23.557], [2.09, 0.028, 22.022], [5.588, 3.838, 23.546], [5.769, 1.252, 16.616], [0.72, 0.488, 17.36], [5.712, 2.248, 18.547], [1.368, 3.353, 18.37], [2.089, 1.4, 23.49], [9.089, 0.028, 22.022], [7.51, 1.598, 19.3], [2.094, 5.281, 22.023], [3.91, 0.536, 17.672], [9.087, 1.397, 23.496], [10.274, 4.576, 16.682], [6.586, 6.119, 17.439], [8.878, 6.166, 16.137], [7.972, 8.214, 13.268], [10.198, 8.642, 18.859], [6.213, 4.866, 14.882], [8.762, 10.182, 16.066], [3.868, 10.189, 14.562], [7.519, 8.177, 19.549], [2.435, 5.476, 14.917], [2.548, 2.792, 16.077], [1.439, 6.483, 17.625], [4.978, 8.105, 18.471], [0.327, 8.256, 16.515], [4.101, 2.783, 14.421]]}, "structure_after_r2SCAN": {"cell_angstrom": [10.5, 10.5, 29.0], "elements": "O Si O Si O O Si Si O Si O Si O O O O Si O O O O Si Si O O O Si O O O O O Si O O O O Si O O O O Si O O Si Si Si O O O Si O O Si O O O O O O Si Si O O O O O Si Si Si Si O O O O O Hf O Hf O Hf O O O O Hf O O O Hf O O O Hf Hf O O O O O Hf O O O Hf O O O O O Hf Hf Hf Hf Hf Hf O O Hf O O O O Hf Hf O Hf O O Hf O Hf O O O O Hf Hf Hf O O O O Ag Sr O Ag Ag Ag Sr O O O O Ag Ag", "tags": "1100011110000011101010000110011010101000100101000000110010011111111111001212111211112212122112111112212212221221121221222122121222221111221212111111111111111", "positions_angstrom": [[2.208, 0.099, 13.156], [6.942, 1.83, 12.873], [5.775, 4.204, 5.704], [0.482, 7.724, 6.347], [7.397, 4.171, 7.714], [2.688, 3.543, 10.043], [5.917, 0.761, 10.341], [3.963, 7.051, 11.623], [6.91, 3.405, 12.467], [7.151, 4.893, 6.267], [1.87, 5.605, 8.583], [2.647, 4.184, 8.593], [4.549, 8.046, 6.605], [10.038, 4.964, 7.579], [6.584, 2.118, 9.681], [6.951, 5.168, 10.512], [6.42, 6.571, 9.946], [0.224, 9.252, 5.803], [7.671, 7.617, 9.813], [6.677, 8.81, 7.718], [5.785, 1.087, 11.923], [1.114, 0.074, 6.256], [10.056, 5.0, 5.948], [2.691, 8.866, 8.508], [0.391, 0.531, 7.624], [0.013, 7.103, 12.496], [2.584, 4.136, 11.532], [0.072, 7.45, 7.923], [1.223, 1.496, 5.474], [10.267, 5.97, 10.102], [10.049, 9.783, 11.749], [8.544, 4.627, 5.443], [3.166, 9.624, 9.934], [0.797, 4.043, 5.467], [2.879, 2.666, 12.3], [3.434, 2.932, 5.759], [7.024, 10.08, 10.193], [5.918, 7.465, 7.236], [4.088, 4.281, 7.858], [10.306, 6.548, 5.465], [5.423, 7.29, 10.995], [8.363, 1.619, 7.809], [0.286, 5.98, 8.603], [0.49, 1.735, 12.016], [2.669, 10.062, 6.309], [7.485, 4.858, 12.053], [9.507, 0.617, 8.431], [7.537, 9.067, 9.064], [5.611, 6.534, 8.529], [2.092, 7.518, 6.295], [8.942, 9.605, 8.536], [4.738, 3.371, 6.661], [8.378, 1.216, 12.359], [9.655, 1.199, 9.931], [7.131, 2.637, 8.199], [1.788, 3.089, 7.721], [9.106, 4.811, 12.068], [5.706, 2.26, 7.432], [6.842, 6.506, 6.299], [7.018, 6.039, 13.022], [4.593, 10.45, 9.766], [9.721, 0.841, 11.51], [3.197, 7.015, 14.578], [4.024, 7.283, 13.189], [1.164, 4.714, 11.976], [3.091, 8.316, 10.978], [3.556, 5.464, 11.457], [2.268, 0.336, 10.597], [2.025, 1.222, 11.999], [10.403, 5.696, 11.704], [1.808, 2.898, 6.083], [3.081, 8.616, 6.943], [3.942, 5.2, 17.682], [2.277, 9.377, 23.408], [9.814, 5.835, 19.466], [5.777, 9.375, 23.404], [5.895, 10.574, 19.78], [0.901, 7.221, 19.269], [7.935, 3.853, 18.492], [4.028, 2.977, 22.97], [5.767, 3.495, 16.147], [3.977, 6.628, 19.166], [6.579, 1.579, 14.402], [2.753, 8.358, 19.33], [4.03, 4.447, 21.579], [7.53, 4.446, 21.588], [6.013, 4.516, 17.962], [2.286, 6.934, 23.352], [2.058, 8.154, 14.555], [0.527, 4.45, 21.591], [7.527, 2.973, 22.974], [9.958, 9.308, 14.421], [5.568, 9.981, 15.856], [9.277, 6.933, 23.359], [2.087, 4.888, 16.667], [2.39, 1.897, 17.592], [4.319, 7.298, 15.684], [7.611, 7.968, 15.362], [2.294, 5.79, 19.834], [2.281, 4.125, 23.4], [7.531, 1.72, 21.388], [5.934, 8.028, 16.411], [4.036, 6.975, 21.393], [0.52, 1.724, 21.393], [8.863, 10.632, 19.816], [5.78, 5.564, 21.876], [0.525, 9.695, 21.594], [7.53, 6.973, 21.397], [7.598, 0.861, 17.35], [4.026, 9.695, 21.587], [9.275, 4.124, 23.408], [9.959, 4.145, 18.379], [0.796, 8.924, 13.173], [4.029, 8.226, 22.98], [4.096, 9.962, 19.165], [0.527, 8.228, 22.987], [9.277, 5.565, 21.883], [2.257, 0.524, 19.608], [5.779, 1.681, 23.34], [7.528, 8.225, 22.984], [4.026, 1.72, 21.388], [9.738, 2.179, 18.879], [7.53, 9.692, 21.589], [5.779, 6.931, 23.353], [0.248, 0.34, 19.088], [0.526, 2.977, 22.978], [5.625, 5.591, 19.726], [5.778, 0.309, 21.87], [0.53, 6.976, 21.402], [9.275, 9.376, 23.412], [2.276, 0.312, 21.876], [5.775, 4.123, 23.4], [5.89, 1.436, 16.527], [0.9, 0.71, 17.245], [5.856, 2.462, 18.447], [1.523, 3.579, 18.275], [2.276, 1.685, 23.344], [9.276, 0.312, 21.877], [7.669, 1.82, 19.176], [2.28, 5.566, 21.878], [4.079, 0.735, 17.573], [9.274, 1.682, 23.351], [10.398, 4.739, 16.553], [6.692, 6.295, 17.269], [8.914, 6.272, 15.984], [8.011, 8.303, 13.072], [10.356, 8.863, 18.726], [6.335, 5.01, 14.777], [8.833, 10.336, 15.934], [3.891, 10.326, 14.559], [7.69, 8.451, 19.414], [2.609, 5.538, 14.791], [2.7, 2.956, 16.003], [1.539, 6.682, 17.45], [5.19, 8.334, 18.383], [0.304, 8.369, 16.399], [4.214, 2.923, 14.35]]}, "run_times": ["melt and quench of 2 cells with the learned potential PET-MAD, 64 runs (157 atoms): 2,708 to 5,599 s each on 4 vCPUs (AMD EPYC, Intel Xeon).", "r²SCAN relaxation, 125 runs (157 atoms): 108 to 845 s each on 16 vCPUs (AMD EPYC, Intel Xeon).", "HSE06 single point, 4 runs (157 atoms): 424 to 968 s each on 16 vCPUs (AMD EPYC, Intel Xeon)."]}